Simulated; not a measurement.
{"formula": "LaNi3Cu9", "space_group": "C2/m", "property": "Bader charges", "method": {"name": "r²SCAN, with Bader's analysis of the density", "program": "our DFT code", "known_error": "In our tests on over 100 crystals, our DFT code's and VASP's mean charges of an element differed by 0.01 e in the median, and by about 0.3 e at most, in perchlorates, where our DFT code's match a calculation with all the electrons."}, "notes": ["Sites are numbered by element in the order of the structure's list, and are given only where an element's atoms differ by 0.05 e or more.", "A Bader charge is not an oxidation state: in a salt it's usually smaller, and in an alloy it also counts how the atoms share the space.", "Our own script averages the atoms' charges, and gives any maximum of the density on a bond between two like atoms of a non-metal or metalloid to those atoms.", "Electrons between the atoms, as in an electride, count as an atom's unless the density has a maximum there."], "structure": {"cell": {"a": 4.807, "b": 11.888, "c": 6.318, "beta": 110.68}, "sites": [["La", "2a", 0, 0, 0], ["Ni", "2c", 0, 0, 0.5], ["Ni", "4e", 0.25, 0.25, 0], ["Cu", "2d", 0, 0.5, 0.5], ["Cu", "8j", 0.1132, 0.3831, 0.2318], ["Cu", "8j", 0.1606, 0.1786, 0.3534]], "relaxed_in": "r²SCAN", "starting_structure": "a calculated one from the Alexandria database"}, "values": {"mean_charges_e": {"La": 1.53, "Ni": -0.25, "Cu": -0.09}, "charges_of_unlike_sites_e": {"Cu1": -0.15, "Cu2": -0.15, "Cu3": -0.01}, "mean_basin_volumes_Å3": {"La": 19.2, "Ni": 12.2, "Cu": 12.6}}, "ground_state": {"method": "r²SCAN", "program": "our DFT code", "energy_above_hull_meV_per_atom": 40, "magnetic_order": "none"}, "run_times": {"this_property": ["Our DFT code, r²SCAN single point with Bader charges (13 atoms, 600 k-points): 50 s on 16 vCPUs (Intel Xeon)."]}}